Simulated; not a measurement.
{"formula": "SrHf3As4", "space_group": "P6_3/mmc", "property": "optical response and colour of a metal", "method": {"name": "r²SCAN", "program": "dft", "known_error": "In our tests on 21 metals, its reflectance near 633 nm missed the measured one by 4 percentage points in the median, but by 19 to 28 in copper, TiN and AuAl₂, and in an earlier test by 38 in VN."}, "notes": ["The spectrum is that of independent particles, without local fields or spin–orbit coupling. The free electrons' damping isn't calculated, but taken as 0.1 eV. The transitions between bands are smeared by 0.1 eV, and their lifetimes, which would smooth peaks and dips, are left out.", "A reflectance is a flat surface's at normal incidence, and the colour is that of its mirror reflection in daylight. They and ε are means over polarisations. The film is free-standing and has that mean ε, and the sunlight is AM1.5G. The sphere is far smaller than the wavelength, and a value for a range is a mean over photon energy. The dip is the lowest clear local minimum from 390 to 750 nm, and its place is only rough.", "The lowest plasmon is taken as the first energy at which ε₁ rises through zero with an ε₂ under 2, or under 5 if that zero is sharp. The strongest peak of energy loss can lie far higher. Over 8 eV ε₁ often grazes zero, so the plasmon can be many eV wide, and another zero could have counted. Its energy hasn't been tested against measurement."], "values": {"unscreened_plasma_energy_of_free_electrons_eV": 3.25, "least_unscreened_plasma_energy_over_polarisations_eV": 2.47, "polarisation_of_plasmon_and_onset": "across c", "lowest_plasmon_eV": 17.61, "interband_onset_eV": null, "reflectance_percent": {"450 nm": 38, "550 nm": 39, "633 nm": 35, "650 nm": 34}, "permittivity_at_633_nm": {"ε1": 8.5, "ε2": 9.3}, "dip_in_reflectance": {"wavelength_nm": 730, "reflectance_percent": 29}, "interband_ε2": {"0.5 eV": 37, "0.75 eV": 36, "1 eV": 21, "1.25 eV": 13, "1.5 eV": 7.0, "2 eV": 9.7, "3 eV": 9.8, "5 eV": 9.9}, "colour_CIELAB": {"L*": 69, "a*": -4, "b*": 0, "C*": 4}, "sunlight_absorbed_by_an_opaque_piece_percent": 54, "daylight_through_a_10_nm_film_percent": 35, "width_of_hyperbolic_range_eV": 0.21, "absorption_of_a_small_sphere_in_water_um2_per_um3": {"400 to 700 nm": 13, "700 to 1350 nm": 11}, "mean_interband_ε2_from_800_to_2500_nm": 21}, "structure": {"cell": {"a": 3.907, "c": 26.55}, "sites": [["Sr", "2c", "1/3", "2/3", 0.25], ["Hf", "2a", 0, 0, 0], ["Hf", "4f", "1/3", "2/3", 0.615], ["As", "4e", 0, 0, 0.1716], ["As", "4f", "1/3", "2/3", 0.0573]], "relaxed_in": "r²SCAN", "starting_structure": "a calculated one from the Alexandria database"}, "ground_state": {"method": "r²SCAN", "program": "dft", "energy_above_hull_meV_per_atom": 47, "magnetic_order": "none"}, "notes_on_the_results": {"notes": ["The free electrons' plasma energy is 3.25 eV (3.6 across c and 2.5 along c). The plasmon is given for light polarised across c, where the crystal conducts best. That polarisation's ε₁ first rises through zero at 1.45 eV, but with an ε₂ of 5.8 that is too damped to count as a plasmon. The lowest zero that is sharp, or has little loss, is the plasmon at 17.61 eV.", "Up to 8 eV, the mean ε₂ of the transitions between bands has local peaks of 13 at 2.4 eV and 12 at 3.6 eV. For light polarised across c, the ε₂ of the transitions between bands is already over 1 at 0.3 eV, the lowest energy that is looked at, so no onset is given. A clear window, in which it stays under 1 just above the plasmon, is looked for only where the plasmon lies under 5 eV.", "At 633 nm, depending on the polarisation, it reflects 36% across c and 34% along c, a contrast of 3 points by the unrounded values.", "Between 0.5 and 5 eV, a small sphere of it in water absorbs with its most prominent peak at 1.39 eV, where its cross-section for each volume is 20 μm² per μm³ and ε is −2.5 + 6.0i for the polarisation that absorbs most. By 5 eV that cross-section has risen further, to 45. The sphere's plasmon needs ε₁ near −3.5 and a small ε₂.", "From 0.44 eV to 0.65 eV the crystal is hyperbolic: ε₁ is negative for one polarisation and positive for another, and in both larger in size than ε₂. The loss matters least at 0.59 eV, where ε is −52 + 33i across c and 49 + 30i along c. Its lower end is set by the negative ε₁, and just beyond it ε is −88 + 90i across c. Its upper end is set by the positive ε₁, and just beyond it ε is 52 + 53i along c."]}, "run_times": {"this_property": ["r²SCAN single point with independent-particle optics (16 atoms, 242 k-points, 290 bands, k·p interpolation between the k-points): 7.7 min on 4 vCPUs (Intel Xeon)."]}}